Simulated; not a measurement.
{"formula": "La5Se4S", "space_group": "I4/mmm", "property": "relaxed structure and formation energy", "method": {"name": "r²SCAN+rVV10", "program": "dft"}, "notes": ["A learned potential took the relaxation's first steps, and DFT finished it. No distortion of lower symmetry was looked for, except any that an order of spins or orbitals brings, so the crystal may be unstable against one.", "The hull is built from a list of measured and predicted phases of these elements, in the same method. Most of those were relaxed by a learned potential and then loosely by DFT, which in a few left the potential's cell as it was.", "The states at the Fermi level are averaged over about 0.1 eV.", "A label such as La1 counts that element's sites, in the structure's order.", "The formation energy is relative to double hcp La, trigonal Se and orthorhombic S₈.", "Our list of phases has no other structure of this formula, so none was compared."], "values": {"formation_energy_eV_per_atom": -2.304, "energy_above_hull_meV_per_atom": 9, "cohesive_energy_eV_per_atom": 5.81, "band_gap_eV": 0.0, "states_at_fermi_level_per_eV_per_atom": 0.58, "unenhanced_sommerfeld_coefficient_mJ_per_K2_per_mol_of_atoms": 1.36, "density_g_per_cm3": 6.29, "volume_Å3_per_atom": 27.54, "magnetic_order": "none", "dimensions_of_bonding": 3, "is_polar": false, "nearest_neighbours_Å": {"La–S": 2.92, "La–Se": 3.02}, "neighbours": {"La1": "4 S at 3.02 Å and 2 Se at 3.02 Å [LaS₄Se₂ octahedron]", "La2": "6 Se (4 at 3.02, 1 at 3.04 and 1 at 3.05 Å) [LaSe₆ octahedron]", "La3": "1 S at 2.92 Å and 5 Se (4 at 3.02 and 1 at 3.07 Å) [LaSSe₅ octahedron]", "Se1": "6 La (5 at 3.02 and 1 at 3.04 Å)", "Se2": "6 La (4 at 3.02, 1 at 3.05 and 1 at 3.07 Å)", "S": "6 La (2 at 2.92 and 4 at 3.02 Å)"}, "lowest_mixture_of_other_formulas": [{"formula": "LaSe", "space_group": "Fm-3m", "share_of_atoms": 0.8, "formation_energy_eV_per_atom": -2.274, "structure_is_from": "the Materials Project"}, {"formula": "LaS", "space_group": "Fm-3m", "share_of_atoms": 0.2, "formation_energy_eV_per_atom": -2.466, "structure_is_from": "the Materials Project"}], "energy_above_that_mixture_meV_per_atom": 9}, "structure": {"cell": {"a": 4.271, "c": 30.194}, "sites": [["La", "2a", 0, 0, 0], ["La", "4e", 0, 0, 0.2008], ["La", "4e", 0, 0, 0.4033], ["Se", "4e", 0, 0, 0.1001], ["Se", "4e", 0, 0, 0.3017], ["S", "2b", 0, 0, 0.5]], "relaxed_in": "r²SCAN+rVV10", "before_relaxation": {"source": "a calculated one from the Alexandria database", "space_group": "I4/mmm", "cell": {"a": 4.284, "c": 30.355}, "sites": [["La", "2a", 0, 0, 0], ["La", "4e", 0, 0, 0.2009], ["La", "4e", 0, 0, 0.4035], ["Se", "4e", 0, 0, 0.1001], ["Se", "4e", 0, 0, 0.3017], ["S", "2b", 0, 0, 0.5]]}}, "notes_on_the_results": {"notes": ["Through its 2 Se and 4 S, La1 shares edges with 12 La, and corners with 6 La (La–S/Se–La 180°). Through its 6 Se, La2 shares edges with 12 La, and corners with 6 La (La–Se–La 177 to 180°). Through its 5 Se and 1 S, La3 shares edges with 12 La, and corners with 6 La (La–S/Se–La 176 to 180°).", "The relaxed crystal is itself among the listed phases, one from Alexandria.", "No lower state came from starting with parallel spins."], "on_the_method": {"known_error": "On compounds with a large volume per atom in our tests, it missed measured formation enthalpies by 0.06 eV per atom and volumes by 1.7% on average. Its competing phases and elements may have used any of our builds. Put on one zero, their energies agreed within 0.13 meV per atom in nine of ten, but about one magnetic run in fifty ended in another state."}}, "run_times": {"relaxation_and_ground_state": ["The learned potential PET-MAD, first guess at the structure, which DFT may not use (10 atoms): 15 s on 4 vCPUs (AMD EPYC).", "r²SCAN+rVV10 single point, 5 runs (10 atoms): from 9 s (128 k-points, light settings) to 27 s (128 k-points, spin-polarised, light settings) on 4 vCPUs, summing to 92 s.", "r²SCAN+rVV10 relaxation, 2 runs (10 atoms, 4 steps): 8 s (144 k-points) and 11 s (324 k-points) on 16 vCPUs (AMD EPYC).", "r²SCAN+rVV10 single point with band energies (10 atoms, 243 k-points, bands at 91 k-points): 12 s on 16 vCPUs (AMD EPYC).", "Together these used 15 vCPU-minutes."]}}